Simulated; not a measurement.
{"formula": "CsSrPS4", "space_group": "P2_1/m", "property": "relaxed structure and formation energy", "method": {"name": "r²SCAN+rVV10", "program": "dft"}, "notes": ["A learned potential took the relaxation's first steps, and DFT finished it. No distortion of lower symmetry was looked for, except any that an order of spins or orbitals brings, so the crystal may be unstable against one.", "The hull is built from a list of measured and predicted phases of these elements, in the same method. Most of those were relaxed by a learned potential and then loosely by DFT, which in a few left the potential's cell as it was.", "A label such as S1 counts that element's sites, in the structure's order.", "Our list of phases has no other structure of this formula, so none was compared.", "The gap in r²SCAN+rVV10 is typically 20 to 30% too narrow, by our tests."], "structure": {"cell": {"a": 6.367, "b": 6.782, "c": 9.587, "beta": 110.55}, "sites": [["Cs", "2e", 0.1824, 0.25, 0.4154], ["Sr", "2e", 0.28, 0.25, 0.9664], ["P", "2e", 0.6758, 0.25, 0.8071], ["S", "2e", 0.851, 0.25, 0.0332], ["S", "2e", 0.8805, 0.25, 0.6862], ["S", "4f", 0.5257, 0.5058, 0.2368]], "relaxed_in": "r²SCAN+rVV10", "before_relaxation": {"source": "a calculated one from the Alexandria database", "space_group": "P2_1/m", "cell": {"a": 6.722, "b": 6.854, "c": 9.631, "beta": 108.05}, "sites": [["Cs", "2e", 0.22, 0.25, 0.4294], ["Sr", "2e", 0.2668, 0.25, 0.9582], ["P", "2e", 0.6951, 0.25, 0.8215], ["S", "2e", 0.8647, 0.25, 0.0397], ["S", "2e", 0.8848, 0.25, 0.6909], ["S", "4f", 0.4987, 0.5097, 0.2194]]}}, "values": {"formation_energy_eV_per_atom": -1.412, "energy_above_hull_meV_per_atom": 0, "cohesive_energy_eV_per_atom": 4.07, "band_gap_eV": 2.87, "gap_is_direct": false, "least_direct_gap_eV": 2.89, "density_g_per_cm3": 3.25, "volume_Å3_per_atom": 27.69, "magnetic_order": "none", "dimensions_of_bonding": 3, "is_polar": false, "nearest_neighbours_Å": {"P–S": 2.03, "Sr–S": 2.98, "Cs–S": 3.51}, "neighbours": {"Cs": "11 S (8 at 3.51 to 3.73 and 3 at 4.29 Å)", "Sr": "9 S at 2.98 to 3.49 Å", "P": "4 S (1 at 2.03, 2 at 2.05 and 1 at 2.06 Å)", "S1": "1 P at 2.06 Å, 4 Sr (1 at 3.02, 1 at 3.46 and 2 at 3.49 Å) and 1 Cs at 3.53 Å", "S2": "1 P at 2.03 Å, 1 Sr at 2.98 Å and 4 Cs (2 at 3.51, 1 at 3.73 and 1 at 4.29 Å)", "S3": "1 P at 2.05 Å, 2 Sr at 3.05 and 3.12 Å and 3 Cs (1 at 3.60, 1 at 3.65 and 1 at 4.29 Å)"}, "shortest_distances_of_other_pairs_Å": {"Sr–P": 3.37, "Cs–P": 3.96}, "lowest_mixture_of_other_formulas": [{"formula": "Sr3P2S8", "space_group": "R-3c", "share_of_atoms": 0.619, "formation_energy_eV_per_atom": -1.433, "structure_is_by_analogy": true}, {"formula": "Cs3PS4", "space_group": "Pnma", "share_of_atoms": 0.381, "formation_energy_eV_per_atom": -1.246, "structure_is_from": "OQMD"}], "energy_above_that_mixture_meV_per_atom": -51}, "notes_on_the_results": {"notes": ["Through its 9 S, Sr shares faces with 2 Sr and 1 P, edges with 2 Sr and 3 P, and corners with 4 Sr. Through its 4 S, P shares a face with 1 Sr, and edges with 3 Sr. That count leaves out Cs.", "The formation energy is relative to bcc Cs, fcc Sr (ferromagnetic in r²SCAN+rVV10, unlike the real metal; the moments lower that metal by about 8 meV per Sr atom), black P (measured enthalpies usually start from red P or else from white P, which lies higher) and orthorhombic S₈.", "No moments survive from a start with parallel spins.", "The band gap is indirect, from the zone-boundary point k = (0.5, 0, −0.5) to the zone-boundary point k = (0.5, 0, 0). The least direct gap lies at the zone-boundary point k = (0.5, 0, 0). Here k is in the reciprocal axes of the conventional cell."], "on_the_method": {"known_error": "On compounds with a large volume per atom in our tests, it missed measured formation enthalpies by 0.06 eV per atom and volumes by 1.7% on average. Its competing phases and elements may have used any of our builds. Put on one zero, their energies agreed within 0.13 meV per atom in nine of ten, but about one magnetic run in fifty ended in another state."}}, "run_times": {"relaxation_and_ground_state": ["The learned potential PET-MAD, first guess at the structure, which DFT may not use (14 atoms): 16 s on 4 vCPUs (AMD EPYC).", "r²SCAN+rVV10 single point (14 atoms, 24 k-points, spin-polarised): 25 s on 4 vCPUs (Intel Xeon).", "r²SCAN+rVV10 single point (14 atoms, 96 k-points): 8 s on 16 vCPUs (Intel Xeon).", "r²SCAN+rVV10 relaxation (14 atoms, 24 k-points, 7 steps): 11 s on 16 vCPUs (Intel Xeon).", "r²SCAN+rVV10 single point with band energies, 2 runs (14 atoms, 24 k-points): 9 s (bands at 48 k-points) and 11 s (bands at 85 k-points) on 16 vCPUs.", "Together these used 13 vCPU-minutes."]}}